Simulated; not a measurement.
{"material": "amorphous SiO₂/largely crystalline HfO₂ with an oxide layer of 50% Ba and 50% In", "family": "dipole layers between amorphous silica and largely crystalline hafnia", "design": {"dopant": "In", "codopant": "Ba", "share": 50}, "added_cations_1e14_per_cm2": {"Ba": 3.63, "In": 3.63}, "method": "Learned potentials made this structure. NEP89 quenched the two films, and PET-MAD relaxed them, and then, with every mass set to 25 u, melted the middle of the stack at 5000 K, held it at 3200 K for 4.5 ps, cooled it to 1400 K in 9 ps and then to 100 K, and relaxed it. r²SCAN at 500 eV (PAW, Γ point, dipole correction) then relaxed it for up to 12 steps, towards 0.12 eV/Å. Atoms tagged 0 stayed where the potentials put them, and those tagged 2 moved as one body. The undoped stacks' and crystalline oxides' values were calculated beforehand in the DFT code, with the same PAW files. A threshold shift is the vacuum step of a blank, which is the same stack with a layer of HfO₂, less this stack's.", "check_against_measurements": "This method missed its check: for six elements, differences between mean shifts were 0.32 V off, where 0.25 was allowed and predicting no change gives 0.44. That supports a large change's direction, and not its size. The other quantities are unchecked. No measured shift was compared for Ba. No measured shift was compared for In.", "limits": "There is no silicon channel, gate metal or fixed charge, and the layer was put at the interface by hand. The potentials have no explicit long-range electrostatics. PET-MAD's energies favour large dipoles more than r²SCAN's do, so it probably exaggerates differences between layers. The slab's free faces can set its gap. The melt's height is fixed by an assumed volume for each oxide, which the added thickness mostly repeats.", "note": "This is one small glass. Its step scatters from glass to glass by 0.6 to 1.2 V, depending on the layer, so only the mean of many is a prediction. A state's shares are as the DFT code divides it among the atoms, and another division would give other shares.", "zero_of_the_shifts": "The blank only adds HfO₂ to HfO₂, which should shift nothing, yet its vacuum step lies 0.26 ± 0.05 V from that of the stack with no layer, for an unknown cause. So the zero of these shifts is unsure by about that much, and those from the blank were mostly more negative than the measured ones.", "threshold_shift_of_all_cells_V": {"mean": -0.942, "standard_error": 0.076, "cells": 127, "mean_from_the_stack_with_no_layer": -0.672}, "r2SCAN": {"vacuum_step_hafnia_less_silica_eV": 0.435, "slab_gap_eV": 3.189, "highest_filled_state_shares": {"O": 0.95, "Si": 0.0, "Hf": 0.05, "Ba": 0.0, "In": 0.0}, "lowest_empty_state_shares": {"O": 0.63, "Si": 0.05, "Hf": 0.04, "Ba": 0.06, "In": 0.22}, "threshold_shift_V": -2.095, "largest_force_left_eV_per_angstrom": 0.107, "dopants": {"Ba": {"effective_coordination_number": 4.89, "oxygen_bond_angstrom": 2.651, "share_of_its_oxygens_on_Si": 0.4, "share_of_its_oxygens_on_Hf": 0.6}, "In": {"effective_coordination_number": 4.55, "oxygen_bond_angstrom": 2.097, "share_of_its_oxygens_on_Si": 0.22, "share_of_its_oxygens_on_Hf": 0.78}}, "Si_O_Si_bridges": 45, "oxygens_on_one_Si": 6, "O_O_bonds": 0}, "structure_from_the_learned_potentials": {"cell_angstrom": [10.5, 10.5, 29.0], "elements": "O O O O O O Si O O O O Si O Si O O O O O O Si Si O O O Si O O Si Si O O Si O O O Si Si O O O Si O Si O Si O O O O O Si Si Si O O Si Si O Si O Si O Si O O O Si O O O Si O Hf Hf O O Hf O Hf Hf O O Hf O O Hf O O O O O Hf Hf Hf O O O O O O Hf O Hf O O O Hf O Hf O Hf Hf Hf O O Hf O O O O O O Hf O O O O O O O O Hf O O O Hf Hf O O Hf Hf O O Ba In O In O O O O In O Ba Ba O O Ba O O In", "tags": "011100101001001010101011100101000010110010110100011001110010010011011101122211221122222221111111222122221222111221111121211112221121122121222111111111111111111111", "positions_angstrom": [[5.513, 0.102, 5.362], [9.63, 0.567, 9.611], [0.09, 6.408, 12.034], [6.249, 7.159, 10.195], [1.048, 9.253, 6.126], [4.401, 6.578, 8.25], [4.346, 3.451, 9.49], [0.268, 1.223, 5.321], [4.605, 2.052, 10.252], [9.171, 1.807, 7.307], [7.974, 6.078, 5.193], [6.081, 1.588, 10.75], [6.774, 4.021, 6.171], [9.333, 6.546, 7.935], [7.184, 0.174, 14.508], [2.059, 8.61, 8.439], [9.575, 8.763, 11.013], [5.366, 3.629, 8.253], [9.472, 6.561, 9.558], [2.837, 3.448, 8.813], [5.136, 7.688, 9.172], [8.251, 4.642, 5.972], [4.338, 4.572, 10.674], [8.133, 6.513, 11.77], [4.298, 3.915, 13.401], [6.03, 10.327, 8.376], [4.247, 4.987, 6.208], [6.366, 0.205, 9.888], [10.263, 1.562, 8.46], [2.484, 8.777, 9.953], [8.074, 7.434, 7.38], [4.642, 2.486, 5.954], [9.298, 1.867, 5.687], [9.106, 3.44, 5.25], [0.15, 0.551, 11.996], [2.879, 0.58, 5.861], [7.323, 0.955, 13.128], [1.597, 6.132, 11.41], [4.71, 0.629, 7.836], [7.489, 8.835, 5.266], [2.439, 0.742, 13.207], [4.408, 0.924, 6.246], [1.756, 7.548, 10.678], [1.732, 0.856, 11.812], [7.22, 0.104, 7.323], [4.284, 5.005, 12.262], [5.75, 8.758, 8.139], [9.016, 5.047, 7.361], [2.831, 7.26, 6.305], [1.843, 2.312, 11.068], [2.237, 10.171, 10.726], [1.318, 0.357, 6.242], [1.547, 7.996, 7.032], [1.608, 3.362, 9.863], [2.876, 5.919, 12.35], [1.318, 4.824, 10.504], [7.268, 7.373, 5.946], [4.265, 6.544, 6.628], [6.561, 8.408, 12.63], [5.257, 3.793, 6.64], [1.049, 0.831, 7.778], [6.583, 7.062, 11.792], [5.643, 7.14, 5.986], [7.098, 10.354, 5.711], [7.175, 2.711, 10.615], [4.075, 8.488, 10.133], [0.276, 7.023, 7.314], [9.492, 10.395, 11.087], [5.569, 5.997, 12.45], [0.195, 2.959, 9.168], [8.124, 0.929, 5.049], [9.458, 7.161, 11.072], [2.208, 7.283, 20.007], [0.486, 1.828, 23.52], [0.486, 7.083, 23.518], [5.738, 2.981, 23.942], [8.255, 7.413, 15.413], [5.563, 3.469, 18.532], [9.24, 8.232, 23.943], [9.237, 9.668, 22.415], [2.299, 3.657, 18.384], [7.8, 9.802, 18.127], [2.231, 8.23, 23.945], [7.486, 7.084, 23.524], [7.485, 0.578, 21.934], [3.985, 0.578, 21.932], [2.236, 4.417, 22.422], [5.736, 8.232, 23.951], [9.236, 5.79, 23.892], [5.806, 4.487, 20.263], [8.918, 1.833, 19.722], [0.346, 9.885, 18.176], [3.863, 7.469, 16.186], [2.101, 8.723, 18.466], [7.438, 0.385, 19.709], [9.233, 7.156, 20.178], [7.489, 3.305, 22.127], [3.986, 5.83, 21.937], [0.489, 5.821, 21.939], [9.314, 4.609, 20.23], [0.488, 3.295, 22.13], [3.985, 7.08, 23.523], [5.733, 0.54, 23.889], [2.235, 9.665, 22.413], [5.857, 7.014, 19.921], [0.486, 8.545, 22.12], [2.239, 5.788, 23.893], [5.738, 4.421, 22.418], [3.722, 2.483, 19.239], [4.092, 0.547, 19.669], [0.417, 7.371, 18.183], [5.736, 9.669, 22.419], [9.24, 4.419, 22.421], [7.525, 5.958, 19.816], [7.985, 6.963, 18.027], [8.525, 4.703, 15.385], [7.381, 5.885, 16.44], [5.684, 9.948, 20.315], [2.234, 2.977, 23.95], [5.843, 3.352, 16.397], [3.986, 3.303, 22.132], [2.684, 3.159, 16.469], [2.189, 4.718, 20.223], [4.047, 6.265, 19.789], [2.854, 5.952, 15.402], [9.235, 0.538, 23.887], [3.987, 8.552, 22.134], [0.485, 0.571, 21.935], [6.038, 1.601, 18.934], [9.196, 9.77, 20.325], [7.485, 5.831, 21.939], [3.865, 7.585, 18.162], [9.24, 8.541, 18.656], [9.236, 2.98, 23.947], [5.734, 5.79, 23.891], [4.057, 4.89, 18.223], [7.486, 1.834, 23.516], [0.495, 6.057, 19.818], [7.485, 8.552, 22.132], [2.235, 0.536, 23.886], [3.985, 1.83, 23.518], [9.474, 3.291, 18.512], [2.267, 10.06, 20.251], [2.127, 8.502, 16.334], [4.215, 9.529, 12.812], [7.706, 2.771, 15.588], [9.188, 2.281, 16.839], [0.327, 0.672, 19.852], [8.204, 0.264, 11.946], [7.498, 4.437, 18.216], [0.866, 2.265, 18.676], [0.481, 4.76, 18.123], [4.144, 4.3, 15.461], [5.882, 1.081, 12.319], [1.601, 0.789, 16.126], [8.955, 3.818, 11.724], [4.873, 8.786, 15.087], [7.912, 2.401, 13.542], [0.38, 6.323, 15.797], [3.346, 10.352, 17.994], [5.516, 6.125, 15.883], [6.883, 8.675, 14.762]]}, "structure_after_r2SCAN": {"cell_angstrom": [10.5, 10.5, 29.0], "elements": "O O O O O O Si O O O O Si O Si O O O O O O Si Si O O O Si O O Si Si O O Si O O O Si Si O O O Si O Si O Si O O O O O Si Si Si O O Si Si O Si O Si O Si O O O Si O O O Si O Hf Hf O O Hf O Hf Hf O O Hf O O Hf O O O O O Hf Hf Hf O O O O O O Hf O Hf O O O Hf O Hf O Hf Hf Hf O O Hf O O O O O O Hf O O O O O O O O Hf O O O Hf Hf O O Hf Hf O O Ba In O In O O O O In O Ba Ba O O Ba O O In", "tags": "011100101001001010101011100101000010110010110100011001110010010011011101122211221122222221111111222122221222111221111121211112221121122121222111111111111111111111", "positions_angstrom": [[5.513, 0.102, 5.362], [9.619, 0.53, 9.558], [0.138, 6.376, 12.017], [6.258, 7.135, 10.181], [1.048, 9.253, 6.126], [4.401, 6.578, 8.25], [4.345, 3.447, 9.484], [0.268, 1.223, 5.321], [4.615, 2.069, 10.275], [9.171, 1.807, 7.307], [7.974, 6.078, 5.193], [6.089, 1.583, 10.772], [6.774, 4.021, 6.171], [9.333, 6.546, 7.935], [7.182, -0.021, 14.475], [2.059, 8.61, 8.439], [9.747, 8.721, 10.92], [5.366, 3.629, 8.253], [9.48, 6.526, 9.544], [2.837, 3.448, 8.813], [5.142, 7.688, 9.178], [8.251, 4.642, 5.972], [4.369, 4.627, 10.59], [8.17, 6.578, 11.767], [4.38, 3.725, 13.191], [6.03, 10.327, 8.376], [4.247, 4.987, 6.208], [6.375, 0.23, 9.864], [10.263, 1.562, 8.46], [2.506, 8.789, 9.954], [8.074, 7.434, 7.38], [4.642, 2.486, 5.954], [9.298, 1.867, 5.687], [9.106, 3.44, 5.25], [0.126, 0.574, 11.939], [2.879, 0.58, 5.861], [7.344, 0.698, 13.049], [1.652, 6.113, 11.391], [4.71, 0.629, 7.836], [7.489, 8.835, 5.266], [2.388, 0.701, 13.194], [4.408, 0.924, 6.246], [1.828, 7.547, 10.704], [1.717, 0.863, 11.786], [7.22, 0.104, 7.323], [4.337, 4.942, 12.201], [5.75, 8.758, 8.139], [9.016, 5.047, 7.361], [2.831, 7.26, 6.305], [1.854, 2.33, 11.073], [2.227, 10.188, 10.695], [1.318, 0.357, 6.242], [1.547, 7.996, 7.032], [1.601, 3.364, 9.857], [2.924, 5.855, 12.332], [1.355, 4.847, 10.446], [7.268, 7.373, 5.946], [4.265, 6.544, 6.628], [6.512, 8.375, 12.639], [5.257, 3.793, 6.64], [1.049, 0.831, 7.778], [6.592, 7.055, 11.783], [5.643, 7.14, 5.986], [7.098, 10.354, 5.711], [7.198, 2.69, 10.69], [4.099, 8.515, 10.129], [0.276, 7.023, 7.314], [9.524, 10.338, 11.026], [5.641, 5.911, 12.421], [0.205, 2.95, 9.152], [8.124, 0.929, 5.049], [9.514, 7.14, 11.05], [2.292, 6.766, 19.766], [0.588, 1.259, 23.249], [0.588, 6.514, 23.247], [5.841, 2.412, 23.671], [8.311, 7.055, 15.15], [5.648, 2.913, 18.272], [9.342, 7.664, 23.672], [9.339, 9.099, 22.143], [2.4, 3.137, 18.152], [7.874, 9.239, 17.799], [2.333, 7.662, 23.673], [7.588, 6.515, 23.252], [7.588, 0.01, 21.663], [4.087, 0.01, 21.661], [2.338, 3.848, 22.15], [5.839, 7.663, 23.68], [9.339, 5.221, 23.621], [5.971, 3.906, 19.984], [8.99, 1.27, 19.38], [0.415, 9.373, 17.909], [3.942, 7.004, 15.969], [2.19, 8.232, 18.218], [7.509, -0.185, 19.421], [9.325, 6.608, 19.914], [7.592, 2.736, 21.856], [4.088, 5.261, 21.665], [0.591, 5.253, 21.668], [9.406, 4.055, 19.963], [0.59, 2.727, 21.858], [4.088, 6.512, 23.252], [5.835, -0.028, 23.617], [2.337, 9.097, 22.142], [5.95, 6.437, 19.637], [0.588, 7.977, 21.849], [2.341, 5.22, 23.622], [5.84, 3.852, 22.146], [3.836, 1.954, 18.982], [4.194, 0.015, 19.402], [0.52, 6.861, 17.937], [5.838, 9.1, 22.148], [9.342, 3.85, 22.15], [7.618, 5.391, 19.55], [8.113, 6.405, 17.76], [8.568, 4.293, 14.986], [7.485, 5.479, 16.117], [5.779, 9.386, 20.03], [2.336, 2.409, 23.679], [5.856, 2.785, 16.153], [4.089, 2.735, 21.861], [2.718, 2.679, 16.227], [2.309, 4.199, 19.961], [4.117, 5.729, 19.542], [2.94, 5.479, 15.188], [9.337, -0.031, 23.616], [4.089, 7.983, 21.863], [0.588, 0.003, 21.664], [6.129, 1.033, 18.631], [9.269, 9.218, 20.038], [7.587, 5.262, 21.668], [3.928, 7.06, 17.924], [9.331, 7.994, 18.389], [9.339, 2.411, 23.676], [5.836, 5.221, 23.62], [4.155, 4.358, 17.966], [7.589, 1.266, 23.245], [0.6, 5.543, 19.577], [7.587, 7.984, 21.861], [2.337, -0.033, 23.614], [4.087, 1.262, 23.246], [9.576, 2.791, 18.274], [2.357, 9.523, 19.977], [2.196, 8.017, 16.061], [4.187, 9.487, 12.959], [7.779, 2.344, 15.5], [9.44, 1.857, 16.503], [0.403, 0.139, 19.602], [8.187, -0.022, 11.87], [7.632, 3.862, 17.873], [0.97, 1.745, 18.452], [0.588, 4.246, 17.881], [4.203, 3.824, 15.282], [5.896, 0.947, 12.294], [1.424, 0.422, 15.956], [8.796, 3.91, 12.093], [4.972, 8.428, 15.038], [8.024, 2.084, 13.456], [0.522, 5.83, 15.593], [3.435, 9.839, 17.735], [5.598, 5.654, 15.699], [6.977, 8.489, 14.832]]}, "run_times": ["melt and quench of 2 cells with the learned potential PET-MAD, 64 runs (162 atoms): 2,210 to 11,181 s each on 4 vCPUs (AMD EPYC, Intel Xeon).", "r²SCAN relaxation, 127 runs (162 atoms): 112 to 1,257 s each on 16 vCPUs (AMD EPYC, Intel Xeon).", "HSE06 single point, 4 runs (162 atoms): 539 to 985 s each on 16 vCPUs (AMD EPYC, Intel Xeon)."]}